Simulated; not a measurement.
{"material": "amorphous Ta₀.₉Zr₀.₁O₁.₄₉N₀.₆₄ on GaN", "family": "amorphous insulators on GaN and silicon carbide", "design": {"channel": "GaN", "host": "Ta", "guest": "Zr", "share": 0.1, "nitrogen": 0.3}, "what": "one cell of amorphous Ta₀.₉Zr₀.₁O₁.₄₉N₀.₆₄", "formula": "Ta28Zr3N20O46", "method": "Quenched from the melt with the learned potential PET-MAD, which also gave the vibrations, and relaxed with its cell in r²SCAN (our DFT code). The gap with vibrations is from one snapshot, so its difference from the gap at rest is noisy. A gap is at Γ. It passes over one filled level for every 20 anions, and up to as many empty ones that are spread over fewer than ten atoms. The optical permittivity is from r²SCAN in VASP.", "check_against_measurements": {"summary": "Barriers for holes were compared with 18 photoemission values from three groups, mostly of simple oxides on GaN. A change of insulator within one group's values was 0.63 eV off, against 1.03 eV for predicting no change, but among the metal oxides alone it was hardly better than predicting no change. Barriers for electrons failed the same check (1.6 eV off, no better than no change), and oxynitrides, the interface's own dipole and the other properties are unchecked.", "properties": {"barrier for holes": {"bar": "missed, with an error in a change of 0.63 eV, where 0.5 was allowed and predicting no change gives 1.03", "least_change_taken_as_resolved": "0.65 eV"}}, "failed": {"barrier for electrons": "an error in a change of 1.63 eV, against a bar of 0.50 and 1.60 for predicting no change"}}, "known_limit": "Against 12 measured cases on GaN and SiC, ten of this method's conduction edges were within about 0.8 eV, as often high as low. MgO's was about 3 eV too low, and that of an oxide of Al and Ti 1.5 eV too high. So a change in the barrier for electrons between insulators was no better than predicting none.", "caveats": ["By our own rule, a cell is partly crystallised if its cations' strongest Bragg peak is over half a perfect crystal's. Glassy ones have 0.15 to 0.4 of it, and some lie between.", "The hybrid's gaps of these glasses can miss those of real films by about 2 eV either way. Silica's is 9.9 eV against a measured 8.9 (Afanas'ev and Stesmans, 2000), and MgO's barriers on GaN are 2.3 eV for holes and 0.1 for electrons, against a measured 1.2 and 2.8 (Supardan and colleagues, 2019)."], "quench_ps": 13.8, "partly_crystallised": false, "density_g_cm3": 7.814, "optical_permittivity_zz": 5.518, "gap_ev": {"r2scan": 3.064, "hse06": 3.902, "dielectric_dependent_pbe0": 4.112, "dielectric_dependent_pbe0_with_vibrations": 3.633}, "cations": {"Ta": {"anions_around": 5.607, "median_bond_angstrom": 1.985}, "Zr": {"anions_around": 6.333, "median_bond_angstrom": 2.156}}, "largest_force_left_ev_angstrom": 0.199, "structure_from_learned_potential": {"lattice_angstrom": [[11.125, 0.0, 0.0], [0.0, 11.125, 0.0], [0.0, 0.0, 11.125]], "sites_fractional": [["Ta", 0.6863, 0.2244, 0.5423], ["O", 0.6092, 0.1005, 0.1213], ["N", 0.695, 0.3721, 0.6521], ["O", 0.2605, 0.757, 0.5581], ["Ta", 0.1755, 0.3728, 0.4914], ["Ta", 0.3149, 0.6016, 0.5728], ["Zr", 0.4546, 0.8598, 0.9385], ["Ta", 0.9315, 0.9551, 0.9305], ["O", 0.7463, 0.326, 0.2031], ["N", 0.0821, 0.8511, 0.9315], ["N", 0.1529, 0.5435, 0.1344], ["Ta", 0.5884, 0.685, 0.1067], ["N", 0.602, 0.2939, 0.9868], ["O", 0.2284, 0.6459, 0.9032], ["N", 0.7162, 0.9257, 0.3371], ["Ta", 0.5803, 0.6348, 0.3719], ["Ta", 0.5931, 0.0384, 0.2773], ["O", 0.6465, 0.1626, 0.3791], ["Ta", 0.425, 0.3505, 0.3932], ["O", 0.5979, 0.1118, 0.6275], ["N", 0.1163, 0.0003, 0.5492], ["O", 0.8916, 0.5156, 0.27], ["O", 0.1652, 0.0973, 0.2884], ["N", 0.7135, 0.6722, 0.0003], ["O", 0.2283, 0.775, 0.1386], ["Ta", 0.8888, 0.3405, 0.2918], ["O", 0.7999, 0.0723, 0.9606], ["N", 0.6981, 0.6953, 0.2555], ["Ta", 0.8125, 0.9399, 0.4795], ["Ta", 0.1585, 0.3868, 0.0487], ["Ta", 0.3537, 0.8595, 0.218], ["O", 0.5375, 0.8581, 0.1213], ["O", 0.0185, 0.0535, 0.055], ["O", 0.4374, 0.1366, 0.8658], ["Ta", 0.1024, 0.826, 0.4872], ["Ta", 0.5902, 0.3524, 0.1434], ["O", 0.811, 0.356, 0.452], ["Ta", 0.6425, 0.1169, 0.9433], ["O", 0.4504, 0.7192, 0.2846], ["N", 0.4425, 0.6851, 0.9993], ["Ta", 0.9636, 0.3963, 0.795], ["O", 0.4591, 0.2897, 0.2319], ["O", 0.8437, 0.8221, 0.8609], ["O", 0.6919, 0.2044, 0.8046], ["O", 0.3501, 0.0741, 0.5978], ["Zr", 0.2742, 0.0557, 0.4253], ["Ta", 0.4638, 0.0206, 0.7011], ["O", 0.327, 0.4328, 0.9858], ["O", 0.3483, 0.9059, 0.7918], ["N", 0.3406, 0.9657, 0.0565], ["O", 0.1035, 0.6651, 0.4007], ["O", 0.9466, 0.4821, 0.6474], ["Ta", 0.0507, 0.5755, 0.269], ["O", 0.5632, 0.4759, 0.3407], ["Ta", 0.9985, 0.1124, 0.6313], ["Ta", 0.6696, 0.3741, 0.836], ["N", 0.9826, 0.0084, 0.7717], ["N", 0.0181, 0.3331, 0.1442], ["O", 0.0547, 0.7903, 0.6431], ["O", 0.8447, 0.8907, 0.1058], ["N", 0.4302, 0.0012, 0.3147], ["O", 0.7451, 0.8458, 0.6001], ["O", 0.9424, 0.2415, 0.7541], ["O", 0.9842, 0.7149, 0.1854], ["O", 0.5426, 0.4842, 0.8495], ["Ta", 0.3924, 0.5574, 0.8983], ["N", 0.743, 0.62, 0.715], ["Ta", 0.1216, 0.7014, 0.016], ["Ta", 0.8219, 0.6555, 0.8762], ["O", 0.5195, 0.8896, 0.6164], ["Ta", 0.0678, 0.1615, 0.1696], ["N", 0.9388, 0.8525, 0.3982], ["Ta", 0.2983, 0.1048, 0.9645], ["O", 0.2366, 0.8779, 0.3553], ["O", 0.5305, 0.306, 0.5119], ["O", 0.1817, 0.4973, 0.6133], ["Ta", 0.8404, 0.8051, 0.2418], ["O", 0.9373, 0.1766, 0.2942], ["O", 0.5582, 0.5115, 0.1165], ["Zr", 0.1492, 0.9039, 0.7663], ["O", 0.0624, 0.413, 0.3723], ["O", 0.5014, 0.6593, 0.5372], ["N", 0.2892, 0.251, 0.4304], ["O", 0.5843, 0.972, 0.8666], ["N", 0.3271, 0.4874, 0.4364], ["N", 0.8443, 0.1034, 0.5453], ["Ta", 0.7861, 0.5031, 0.5897], ["N", 0.2206, 0.2218, 0.072], ["N", 0.8228, 0.4441, 0.8806], ["Ta", 0.6145, 0.7394, 0.6518], ["O", 0.7193, 0.6181, 0.4807], ["O", 0.3722, 0.5775, 0.7263], ["O", 0.5489, 0.7494, 0.7982], ["O", 0.1034, 0.3995, 0.8885], ["O", 0.1936, 0.0741, 0.8405], ["O", 0.0922, 0.2567, 0.5821], ["O", 0.9799, 0.6247, 0.9361]]}, "structure_after_r2scan": {"lattice_angstrom": [[11.355, 0.335, 0.573], [0.335, 11.044, -0.485], [0.573, -0.485, 10.834]], "sites_fractional": [["Ta", 0.68, 0.2165, 0.549], ["O", 0.6099, 0.1415, 0.154], ["N", 0.7126, 0.3665, 0.6544], ["O", 0.2644, 0.7467, 0.6581], ["Ta", 0.1194, 0.3608, 0.5151], ["Ta", 0.2895, 0.5814, 0.6447], ["Zr", 0.4931, 0.866, 0.9312], ["Ta", 0.9533, 0.9488, 0.9264], ["O", 0.7398, 0.3512, 0.1746], ["N", 0.0975, 0.8389, 0.8887], ["N", 0.1027, 0.5666, 0.1196], ["Ta", 0.5693, 0.6661, 0.1176], ["N", 0.5986, 0.2922, 0.9844], ["O", 0.2379, 0.628, 0.9075], ["N", 0.7386, 0.9015, 0.2641], ["Ta", 0.5241, 0.6264, 0.3882], ["Ta", 0.5896, 0.011, 0.2563], ["O", 0.652, 0.0806, 0.4081], ["Ta", 0.4108, 0.3597, 0.4174], ["O", 0.5814, 0.1738, 0.6877], ["N", 0.1234, 0.0187, 0.5542], ["O", 0.8983, 0.4723, 0.3912], ["O", 0.1702, 0.1145, 0.2913], ["N", 0.724, 0.6831, 0.0264], ["O", 0.206, 0.7993, 0.1302], ["Ta", 0.8606, 0.3298, 0.2765], ["O", 0.814, 0.0471, 0.022], ["N", 0.6513, 0.6745, 0.2679], ["Ta", 0.7997, 0.954, 0.4314], ["Ta", 0.1562, 0.3953, 0.0485], ["Ta", 0.3551, 0.868, 0.1968], ["O", 0.5451, 0.8678, 0.1308], ["O", 0.0451, 0.0405, 0.0559], ["O", 0.4037, 0.1598, 0.8588], ["Ta", 0.0873, 0.8532, 0.4407], ["Ta", 0.5701, 0.3435, 0.1577], ["O", 0.7553, 0.323, 0.4281], ["Ta", 0.6864, 0.1268, 0.9613], ["O", 0.4272, 0.7101, 0.272], ["N", 0.4337, 0.7071, 0.0144], ["Ta", 0.9821, 0.4366, 0.7881], ["O", 0.4238, 0.2984, 0.2441], ["O", 0.8418, 0.8323, 0.8611], ["O", 0.7683, 0.1999, 0.8319], ["O", 0.3748, 0.0542, 0.5857], ["Zr", 0.2724, 0.0746, 0.4373], ["Ta", 0.4735, 0.0471, 0.7081], ["O", 0.3205, 0.4362, 0.0145], ["O", 0.3902, 0.9279, 0.8078], ["N", 0.3475, 0.9682, 0.0581], ["O", 0.1023, 0.6867, 0.3647], ["O", 0.9528, 0.4572, 0.6151], ["Ta", 0.0352, 0.5555, 0.287], ["O", 0.5506, 0.4545, 0.3294], ["Ta", 0.9779, 0.1162, 0.6297], ["Ta", 0.6898, 0.3697, 0.8386], ["N", 0.9725, 0.018, 0.774], ["N", 0.0197, 0.3535, 0.1827], ["O", 0.0487, 0.8071, 0.5987], ["O", 0.9459, 0.7812, 0.075], ["N", 0.4262, 0.0013, 0.3119], ["O", 0.7698, 0.8173, 0.5172], ["O", 0.0064, 0.2652, 0.7246], ["O", 0.8933, 0.6505, 0.269], ["O", 0.5653, 0.4935, 0.8703], ["Ta", 0.3997, 0.5529, 0.9265], ["N", 0.7766, 0.6308, 0.6813], ["Ta", 0.119, 0.7247, 0.0174], ["Ta", 0.8154, 0.6696, 0.8521], ["O", 0.5915, 0.926, 0.6438], ["Ta", 0.0751, 0.1621, 0.1761], ["N", 0.9575, 0.9187, 0.3706], ["Ta", 0.2844, 0.0854, 0.9461], ["O", 0.2407, 0.8916, 0.3532], ["O", 0.5248, 0.2822, 0.4927], ["O", 0.1611, 0.474, 0.6614], ["Ta", 0.8024, 0.7472, 0.1793], ["O", 0.9093, 0.1663, 0.2634], ["O", 0.5262, 0.5024, 0.1069], ["Zr", 0.155, 0.9013, 0.718], ["O", 0.1357, 0.4485, 0.379], ["O", 0.5044, 0.7394, 0.5335], ["N", 0.2732, 0.2728, 0.4817], ["O", 0.5969, 0.009, 0.8938], ["N", 0.3711, 0.5329, 0.4843], ["N", 0.8213, 0.0993, 0.5573], ["Ta", 0.7911, 0.4875, 0.5576], ["N", 0.2043, 0.2208, 0.0588], ["N", 0.8255, 0.4549, 0.8734], ["Ta", 0.6444, 0.7509, 0.6211], ["O", 0.6636, 0.5848, 0.4981], ["O", 0.4023, 0.5358, 0.7458], ["O", 0.5942, 0.7541, 0.7952], ["O", 0.0976, 0.3964, 0.8989], ["O", 0.1914, 0.0588, 0.819], ["O", 0.0216, 0.2372, 0.4882], ["O", 0.978, 0.6156, 0.8406]]}, "run_times": ["r²SCAN and HSE06 on the channel's crystal in our DFT code (4 atoms): 11 s on 16 vCPUs (Intel Xeon).", "melt, quench and vibrations of the glass with PET-MAD, 6 runs (97 atoms): 1,882 to 1,998 s each on 4 vCPUs (AMD EPYC).", "r²SCAN relaxation of the glass in our DFT code, 6 runs (97 atoms): 167 to 480 s each on 16 vCPUs (AMD EPYC).", "levels of the glass in our DFT code, once with HSE06 and twice with dielectric-dependent PBE0, 6 runs (97 atoms): 187 to 452 s each on 16 vCPUs (AMD EPYC, Intel Xeon).", "melt and quench of the insulator on the channel with PET-MAD, 10 runs (276 atoms): 668 to 2,057 s each on 16 vCPUs (AMD EPYC, Intel Xeon).", "r²SCAN relaxation of the stack in our DFT code, 10 runs (366 atoms): 450 to 1,135 s each on 16 vCPUs (AMD EPYC, Intel Xeon)."]}